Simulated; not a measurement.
{"formula": "FrZnH3", "space_group": "P2_1/c", "property": "electric field gradients and quadrupole couplings", "method": {"name": "r²SCAN", "program": "dft", "known_error": "In our tests on 74 crystals, 83 quadrupole couplings of various elements lay typically 10% from the measured ones, and within 25% four times in five, though small ones can be far off."}, "notes": ["The gradients are for atoms at rest. Vzz is the tensor's principal value of largest size. A coupling is the size of eQVzz/h, for the isotope's tabulated quadrupole moment Q (Stone, IAEA, INDC(NDS)-0833, 2021). A site's number counts its element's sites in the structure's order.", "We haven't compared a gradient at Fr with measurement, so the known error doesn't cover it.", "Our tests had no ²H.", "The values leave out spin–orbit coupling.", "The remaining notes are on the crystal's structure and ground state.", "Nearly all the compounds of Fr from which the hull is built are copies of like elements' compounds, so a missing competing phase is likelier than usual.", "The gap in r²SCAN is typically 20 to 30% too narrow, by our tests."], "values": {"sites": {"Fr": {"Vzz_1e21_V_per_m2": -9.82, "asymmetry": 0.55}, "Zn": {"Vzz_1e21_V_per_m2": 10.5, "asymmetry": 0.72, "Vzz_axis": "at 89° to the line to its nearest atom, an H", "isotope": "67Zn", "quadrupole_coupling_size_MHz": 31.0, "highest_NQR_line_MHz": 8.59}, "H1": {"Vzz_1e21_V_per_m2": 0.85, "asymmetry": 0.02, "isotope": "2H", "quadrupole_coupling_size_MHz": 0.059, "highest_NQR_line_MHz": 0.044}, "H2": {"Vzz_1e21_V_per_m2": 0.85, "asymmetry": 0.02, "isotope": "2H", "quadrupole_coupling_size_MHz": 0.059, "highest_NQR_line_MHz": 0.044}, "H3": {"Vzz_1e21_V_per_m2": -0.43, "asymmetry": 0.47, "isotope": "2H", "quadrupole_coupling_size_MHz": 0.03, "highest_NQR_line_MHz": 0.026}}}, "structure": {"cell": {"a": 6.864, "b": 5.613, "c": 12.222, "beta": 116.35}, "sites": [["Fr", "4e", 0.2223, 0.2463, 0.1803], ["Zn", "4e", 0.3741, 0.6761, 0.969], ["H", "4e", 0.2819, 0.7349, 0.5612], ["H", "4e", 0.2828, 0.7309, 0.3314], ["H", "4e", 0.3473, 0.1409, 0.4614]], "relaxed_in": "r²SCAN", "starting_structure": "a guess, made by putting other elements into another crystal's structure, with its cell estimated from like compounds, by learned potentials and a fit to DFT's volumes"}, "ground_state": {"method": "r²SCAN", "program": "dft", "energy_above_hull_meV_per_atom": 0, "magnetic_order": "none"}, "run_times": {"this_property": ["r²SCAN single point with electric field gradients (20 atoms, 96 k-points): 8 s on 16 vCPUs (AMD EPYC)."]}}